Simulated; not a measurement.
{"formula": "CaZrO3", "space_group": "R3c", "property": "lattice thermal conductivity", "of": {"temperature_K": 300}, "method": {"name": "the phonons' Boltzmann equation with three-phonon, four-phonon and isotope scattering, and wave-like tunnelling between branches, on forces from r²SCAN", "program": "The DFT code, phono3py 4.13 and FourPhonon 1.3, with our own scripts for the force constants", "known_error": "In our test of r²SCAN near 300 K on 44 crystals that are bonded in three dimensions, it lay typically 13% above single crystals' measured values and 50% above polycrystals', and one in ten was off by a factor of 2."}, "notes": ["The crystal is taken as perfectly ordered, and any mixing of its elements on one kind of site, as in a solid solution, would usually lower the conductivity, and greatly if their masses differ widely.", "The conductivity is a mean over directions, for the perfect lattice as it is at 0 K, whether or not that survives to this temperature.", "The force constants were fitted to the forces in 142 randomly displaced supercells, with Born charges found by perturbation theory with r²SCAN.", "The strongest bonds set the cubic forces' share, which says little of a loosely held atom.", "The carriers' medians are weighted by the heat that each mode carries, and that of the free path needn't be the product of the other two. These medians follow whichever modes still carry the heat, so more scattering can raise them.", "Branches are counted from the lowest at each wavevector.", "The phonons' mesh has 1,089 wavevectors, and a listed mode's share of the heat is that of all its equivalent wavevectors together. The modes nearest Γ also stand for the longer waves that the mesh misses, so their shares, and those of the lowest frequencies, depend on the mesh.", "Tunnelling between branches is in the conductivity, and is left out of the shares of the heat and of the medians.", "The grains' walls are taken to scatter every phonon. The values by axis within one grain have the bulk crystal's tunnelling.", "Wavevectors q are in the reciprocal axes of the conventional cell.", "The remaining notes are on the crystal's structure and ground state.", "The gap in r²SCAN is typically 20 to 30% too narrow, by our tests."], "values": {"conductivity_W_per_m_K": 8.7, "conductivity_by_axis_W_per_m_K": {"a": 8.9, "b": 8.9, "c": 8.4}, "isotopically_pure_conductivity_W_per_m_K": 8.8, "conductivity_in_100_nm_grains_W_per_m_K": 5.5, "conductivity_by_axis_within_one_100_nm_grain_W_per_m_K": {"a": 5.7, "b": 5.7, "c": 5.4}, "frequency_below_which_heat_is_carried_in_100_nm_grains_cm-1": {"50%": 106, "90%": 277}, "percent_of_heat_by_the_lowest_three_branches_in_100_nm_grains": 65, "lattice_thermal_diffusivity_mm2_per_s": 3.5, "isochoric_heat_capacity_MJ_per_m3_K": 2.5, "heat_carriers": {"median_free_path_nm": 44, "median_speed_km_per_s": 3.8, "median_lifetime_ps": 11, "percent_of_heat_capacity_that_carries_half_the_heat": 0.76}, "frequency_below_which_heat_is_carried_cm-1": {"50%": 74, "90%": 224}, "percent_of_heat_by_frequency_cm-1": {"0 to 50": 29, "50 to 100": 36, "100 to 150": 16, "150 to 200": 8, "200 to 250": 4, "250 to 300": 4, "over 300": 5}, "percent_of_heat_by_branch": {"1": 23, "2": 27, "3": 27, "4": 3, "5": 2, "6": 3, "7 to 30": 14}, "modes_that_carry_the_most_heat": [{"branch": 3, "at": "q = (1/11, 0, 0)", "equivalent_wavevectors": 6, "frequency_cm-1": 50, "speed_km_per_s": 7.9, "lifetime_ps": 35, "percent_of_heat": 7.2}, {"branch": 1, "at": "q = (1/11, 0, 0)", "equivalent_wavevectors": 6, "frequency_cm-1": 26, "speed_km_per_s": 4.2, "lifetime_ps": 82, "percent_of_heat": 4.6}, {"branch": 2, "at": "q = (1/11, 0, 0)", "equivalent_wavevectors": 6, "frequency_cm-1": 27, "speed_km_per_s": 4.2, "lifetime_ps": 62, "percent_of_heat": 3.6}, {"branch": 2, "at": "q = (1/11, 0, 1/3)", "equivalent_wavevectors": 6, "frequency_cm-1": 40, "speed_km_per_s": 3.9, "lifetime_ps": 66, "percent_of_heat": 3.5}, {"branch": 3, "at": "q = (0, 0, 1/3)", "equivalent_wavevectors": 2, "frequency_cm-1": 53, "speed_km_per_s": 6.6, "lifetime_ps": 48, "percent_of_heat": 3.4}, {"branch": 3, "at": "q = (0, 1/11, 1/3)", "equivalent_wavevectors": 6, "frequency_cm-1": 73, "speed_km_per_s": 7.0, "lifetime_ps": 13, "percent_of_heat": 2.3}, {"branch": 1, "at": "q = (0, 1/11, 1/3)", "equivalent_wavevectors": 6, "frequency_cm-1": 39, "speed_km_per_s": 3.7, "lifetime_ps": 46, "percent_of_heat": 2.3}, {"branch": 3, "at": "q = (1/11, 0, 1/3)", "equivalent_wavevectors": 6, "frequency_cm-1": 73, "speed_km_per_s": 7.0, "lifetime_ps": 12, "percent_of_heat": 2.1}], "heat_capacity_weighted_anharmonic_linewidth_percent_of_frequency": 1.9, "cubic_forces_at_classical_thermal_displacements_percent_of_harmonic": 15, "four_phonon_percent_of_heat_carrying_phonons_scattering": 4, "tunnelling_percent_of_conductivity": 5}, "measured": ["Measured on CaZrO3 (Pnma): thermal conductivity 4.6 W/(m K) (commercial dielectric ceramic grade)."], "structure": {"cell": {"a": 5.653, "c": 14.361}, "sites": [["Ca", "6a", 0, 0, 0], ["Zr", "6a", 0, 0, 0.2253], ["O", "18b", 0.075, 0.3481, 0.2942]], "relaxed_in": "r²SCAN", "starting_structure": "a calculated one from the Open Quantum Materials Database"}, "ground_state": {"method": "r²SCAN", "program": "dft", "energy_above_hull_meV_per_atom": 12, "magnetic_order": "none"}, "notes_on_the_results": {"notes": ["The conductivity would be 5% higher without four-phonon scattering, and unchanged in the relaxation-time approximation.", "Our own correction for the longest sound waves, which phono3py's mesh samples poorly, gives 14% of the conductivity.", "Tunnelling isn't calculated again for the mean values without four-phonon scattering, with one isotope of each element and in grains, but is held at 0.44 W/(m K).", "By the fitted force constants, the lowest optical mode at Γ is 179 cm⁻¹, moving the atoms mostly along c, with 81% of its kinetic energy on Ca and 17% on Zr; and the lowest mode of the waves that double the cell, at q = (0, 1/2, 1), is 101 cm⁻¹, with 46% of its kinetic energy on Zr, 28% on O and 26% on Ca.", "A separate calculation of its harmonic spectrum, by frozen waves, found no imaginary mode at its own wavevectors.", "The remaining notes are on the crystal's structure and ground state.", "The crystal lies 12 meV per atom above another structure of this formula, a measured one (COD 1532747) in space group Pnma."]}, "run_times": {"this_property": ["Drawing of randomly displaced supercells: 1 s on 4 vCPUs (Intel Xeon).", "r²SCAN single point, 108 runs: from 10 s (30 atoms, 9 k-points) to 25 s (40 atoms, 12 k-points) on 4 vCPUs (AMD EPYC), summing to 33 min.", "r²SCAN single point, 38 runs (50 atoms): from 7 s to 13 s (both of those: 9 k-points) on 16 vCPUs (AMD EPYC), summing to 6.1 min.", "r²SCAN DFPT permittivity and Born charges with their ground state (10 atoms, 4×4×4 k-mesh, further k-points of its own for the field's response): 13 s on 4 vCPUs (AMD EPYC).", "phono3py and FourPhonon, phonon Boltzmann transport with three-phonon scattering and randomly sampled four-phonon processes, after a fit of force constants to given forces (10 atoms, 1,089 three-phonon q-points): 4.3 min on 16 vCPUs (AMD EPYC).", "Together these used 5.0 vCPU-hours."]}}